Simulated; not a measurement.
{"series": "Capture at the (0/-1) level of defects on a site of Mo in bulk 2H-MoS₂", "what_changes": "the atom that is put in", "about": "These values are gathered from the members' own records, and the series may have further members that aren't given here. A pair of members is compared in the methods that have both. The methods disagree on it if two put it in opposite orders, each by more than any stated margin, and it's otherwise too close to tell if one is within that margin. Signs are counted likewise. A percentage is null where the mean size is within the margin. Agreement between methods doesn't show that they're right.", "quantities": [{"quantity": "the level above the valence band, in eV", "methods_and_checks": ["DFT, in supercells of 120 to 224 sites, with the screened hybrid HSE06, r²SCAN with 1/ε∞ of exact exchange (DD-r²SCAN), the middle-range hybrid HISS and plain r²SCAN. Each has its own band edges and its own curves, along the line between the two charges' minima. A small v is a vacancy. HSE06's levels passed their lab check, missing 55 measured ones, mostly in Si, Ge and GaN, by 0.13 eV on average (10% of the gap), while HISS's and r²SCAN's failed it. HSE06's differences within a host missed by 0.14 eV, nearly their own mean size, its only three in oxides were about 0.4 eV too shallow, and no gate oxide or silicon nitride was checked."], "members": [{"member": "v_Mo", "note": "Its own record has further notes.", "HSE06": 0.16, "DD-r²SCAN": 0.17, "HISS": 0.19, "r²SCAN": 0.01}, {"member": "Ti_Mo", "HSE06": 0.13, "DD-r²SCAN": 0.19, "HISS": 0.1, "r²SCAN": 0.08}], "agreement": {"margin": 0.03, "all methods": {"on_each_member's_sign": {"agree": 1, "disagree": 0, "too_close_to_tell": 1}, "on_each_pair's_order": {"agree": 0, "disagree": 1}}, "DD-r²SCAN against HSE06": {"on_each_member's_sign": {"agree": 2, "disagree": 0}, "on_each_pair's_order": {"agree": 0, "disagree": 0, "too_close_to_tell": 1}, "mean_difference": 0.035, "mean_absolute_difference_as_percent_of_the_mean_size": 24.1, "mean_absolute_difference_in_changes_between_members_as_percent_of_their_mean_size": null}, "HISS against HSE06": {"on_each_member's_sign": {"agree": 2, "disagree": 0}, "on_each_pair's_order": {"agree": 0, "disagree": 0, "too_close_to_tell": 1}, "mean_difference": 0.0, "mean_absolute_difference_as_percent_of_the_mean_size": 20.7, "mean_absolute_difference_in_changes_between_members_as_percent_of_their_mean_size": null}, "r²SCAN against HSE06": {"on_each_member's_sign": {"agree": 1, "disagree": 0, "too_close_to_tell": 1}, "on_each_pair's_order": {"agree": 0, "disagree": 0, "too_close_to_tell": 1}, "mean_difference": -0.1, "mean_absolute_difference_as_percent_of_the_mean_size": 69.0, "mean_absolute_difference_in_changes_between_members_as_percent_of_their_mean_size": null}}}, {"quantity": "the mean of the two charges' relaxation energies, in eV", "methods_and_checks": ["DFT, in supercells of 120 to 224 sites, with the screened hybrid HSE06, r²SCAN with 1/ε∞ of exact exchange (DD-r²SCAN), the middle-range hybrid HISS and plain r²SCAN. Each has its own band edges and its own curves, along the line between the two charges' minima. A small v is a vacancy. These missed their lab check: 20 in HSE06, mostly in GaN, were too large by 0.17 eV on average (53% of their mean), as an offset and not a factor, though changes within a host were good to 28%."], "members": [{"member": "v_Mo", "note": "Its own record has further notes.", "HSE06": 0.03, "DD-r²SCAN": 0.02, "HISS": 0.07, "r²SCAN": 0.01}, {"member": "Ti_Mo", "HSE06": 0.01, "DD-r²SCAN": 0.01, "HISS": 0.02, "r²SCAN": 0.01}], "agreement": {"margin": 0.03, "all methods": {"on_each_member's_sign": {"agree": 0, "disagree": 0, "too_close_to_tell": 2}, "on_each_pair's_order": {"agree": 0, "disagree": 0, "too_close_to_tell": 1}}, "DD-r²SCAN against HSE06": {"on_each_member's_sign": {"agree": 0, "disagree": 0, "too_close_to_tell": 2}, "on_each_pair's_order": {"agree": 0, "disagree": 0, "too_close_to_tell": 1}, "mean_difference": -0.005, "mean_absolute_difference_as_percent_of_the_mean_size": null, "mean_absolute_difference_in_changes_between_members_as_percent_of_their_mean_size": null}, "HISS against HSE06": {"on_each_member's_sign": {"agree": 0, "disagree": 0, "too_close_to_tell": 2}, "on_each_pair's_order": {"agree": 0, "disagree": 0, "too_close_to_tell": 1}, "mean_difference": 0.025, "mean_absolute_difference_as_percent_of_the_mean_size": null, "mean_absolute_difference_in_changes_between_members_as_percent_of_their_mean_size": null}, "r²SCAN against HSE06": {"on_each_member's_sign": {"agree": 0, "disagree": 0, "too_close_to_tell": 2}, "on_each_pair's_order": {"agree": 0, "disagree": 0, "too_close_to_tell": 1}, "mean_difference": -0.01, "mean_absolute_difference_as_percent_of_the_mean_size": null, "mean_absolute_difference_in_changes_between_members_as_percent_of_their_mean_size": null}}}, {"quantity": "the classical barrier to capturing a hole, in eV, where the level is in the gap and the curves give one under 2.5", "methods_and_checks": ["DFT, in supercells of 120 to 224 sites, with the screened hybrid HSE06, r²SCAN with 1/ε∞ of exact exchange (DD-r²SCAN), the middle-range hybrid HISS and plain r²SCAN. Each has its own band edges and its own curves, along the line between the two charges' minima. A small v is a vacancy. These missed their lab check: half of 16 in HSE06 were 0.12 to 2.3 eV where the measured activation energy is under 0.09, so a high one doesn't show that the real capture is slow."], "members": [{"member": "v_Mo", "note": "Its own record has further notes.", "r²SCAN": 0.0}, {"member": "Ti_Mo", "note": "DD-r²SCAN's and HISS's rest on an extended curve."}]}]}